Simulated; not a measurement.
{"formula": "Cu2CdGeTe2Se2", "space_group": "C2", "property": "doping limits", "method": {"name": "r²SCAN+rVV10 supercells of the charged native defects, at one k-point, corrected for their size, and set against HSE06's band edges", "program": "VASP 6.6.1, with our DFT code for the band edges and the permittivity, and pydefect 0.10.1 for the correction", "known_error": "Where two crystals' limits differed by 0.75 eV or more, the one with the lower value had reached the higher measured carrier density in 26 of 26 p-type pairs, mostly against three oxides, and 36 of 47 n-type ones, and in wide gaps the limits can be too hopeful by 0.7 eV or more."}, "notes": ["A limit is the Fermi level at which the first of these native defects costs nothing, and says nothing of whether a dopant dissolves or is shallow.", "The remaining notes are on the crystal's structure and ground state.", "The ground state's two gaps alone don't show whether spin–orbit coupling has inverted the bands.", "r²SCAN+rVV10 puts Cu's and Ag's filled d levels too high, so such a compound's gap is typically 0.6 to 1.1 eV too narrow, and can close."], "caution": "Some of these results are doubtful; see the notes after them.", "structure": {"cell": {"a": 12.835, "b": 5.953, "c": 5.943, "beta": 116.65}, "sites": [["Cu", "4c", 0.2498, 0, 0.2764], ["Cd", "2a", 0, 0.4912, 0], ["Ge", "2b", 0, 0.0285, 0.5], ["Te", "4c", 0.1401, 0.7749, 0.8708], ["Se", "4c", 0.1336, 0.2421, 0.3976]], "relaxed_in": "r²SCAN+rVV10", "starting_structure": "a calculated one from the Open Quantum Materials Database"}, "values": {"host_band_gap_eV": 0.79, "p_type_limit_above_valence_band_eV": -0.08, "n_type_limit_below_conduction_band_eV": 0.26, "growth_for_these_limits": "the best for each doping"}, "ground_state": {"method": "r²SCAN+rVV10", "program": "our DFT code", "energy_above_hull_meV_per_atom": 21, "magnetic_order": "none"}, "notes_on_the_results": {"notes": ["The limits are from vacancies of Cu, Cd, Ge, Te and Se; interstitial Cu, Cd, Ge, Te and Se; the antisites Se on Cu, Se on Cd, Se on Ge, Te on Cu, Te on Cd, Te on Ge, Cu on Se, Cu on Te, Cd on Se, Cd on Te, Cd on Cu, Ge on Cu, Ge on Cd, Cu on Cd, Cu on Ge, Cd on Ge, Ge on Se and Ge on Te. Net charges are in brackets, with any spin. With its electrons paired, each is taken at its usual charges, or, if it has none, at growing charges of both signs, up to one that is too great for it, and beyond 4 only as far as its ions' full charges lead. Unpaired electrons are tried where one of those states has a level for them. A listed state needn't be the defect's stable one anywhere in the gap, and at a high charge may include carriers that the host traps beside it. The supercell has 48 atoms, and its images lie 11.0 Å apart. There, at one mean-value k-point, away from Γ, VASP relaxed 102 defect structures with PBEsol, and then, with r²SCAN+rVV10, each defect's best at each charge that it held. A relaxation stops, often at its first step in the second functional, once it is predicted to gain under 4 meV more in the first or 8 meV in the second, and that gain is counted. One that runs out of steps may have up to 50 meV left. The size correction (after Kumagai and Oba) uses a static permittivity of 12.5 to 13.6 by axis, from our DFT code's perturbation theory with r²SCAN. That functional gives this crystal a direct gap of only 0.20 eV, so the permittivity is a rough one, from a coarse k-mesh that avoids the points of high symmetry.", "Aligned by the mean electrostatic potential, HSE06's valence-band top lies 0.45 eV below r²SCAN+rVV10's, and its conduction-band bottom 0.15 eV above r²SCAN+rVV10's, whose gap is 0.19 eV with the supercell's settings. These values leave out spin–orbit coupling, which narrows the ground state's gap by 0.07 eV. The chemical potentials are bounded by the crystal's competing phases, calculated in our DFT code with r²SCAN+rVV10 at 0 K. Any lower form of its own formula is ignored. These energies put the crystal 21 meV per atom above its competing phases of other formulas, which is within the functional's error, so it is taken as level with them, which narrows the chemical potentials' range or fixes them.", "p-type limit: −0.08 eV, counted from the valence-band top into the gap, and so inside the band. Only with the Fermi level there would Cd on Cu (+) cost nothing. By HSE06's edges that is too near the edge to tell whether p-type doping is hindered. This is with chemical potentials, counted from the elements at 0 K, of −0.27 eV for Cu, −1.09 eV for Cd, −0.14 eV for Ge, 0.00 eV for Te and −0.37 eV for Se, in equilibrium with elemental Te, solid CdSe from the Materials Project, solid GeTe from Alexandria, solid Cu₅Ge₂Se₇ (structure by analogy) and solid Cu₃GeTe₄ (structure by analogy). The limit depends on how stable solid GeTe, solid Cu₅Ge₂Se₇ and solid Cu₃GeTe₄ really are, for which only a predicted structure was used.", "In that growth, with the Fermi level at the valence-band top, the formation energies, in the order in which the donors would pin it, are 0.08 eV for Cd on Cu (+), 0.42 eV for Ge on Cd (2+), 1.08 eV for Ge on Cu (3+), 0.93 eV for Ge on Cu (2+, spin 1/2), 0.52 eV for Ge on Cd (+, spin 1/2), 1.70 eV for interstitial Cd (2+), 0.86 eV for interstitial Cu (+), 0.88 eV for Ge on Cu (+), 1.99 eV for interstitial Ge (2+), 2.13 eV for Te on Ge (2+), 2.25 eV for Te on Cd (2+), 2.72 eV for Se on Cd (2+), 1.46 eV for Te on Cu (+), 2.95 eV for Cd on Se (2+), 3.17 eV for Cd on Te (2+), 1.70 eV for Te on Cd (+, spin 1/2), 1.73 eV for Se on Cu (+), 1.73 eV for Te on Ge (+, spin 1/2), 2.14 eV for Cu on Se (+), 2.23 eV for Se on Ge (+, spin 1/2), 2.56 eV for interstitial Cd (+, spin 1/2), 2.65 eV for interstitial Ge (+, spin 1/2), 2.79 eV for Cd on Te (+, spin 1/2), 2.81 eV for Cd on Se (+, spin 1/2) and 3.21 eV for Cu on Te (+). Where a defect costs more at a greater charge, by these energies it never takes that charge with the Fermi level in the gap. Cd on Cu (+) has 2 Se at 2.63 Å and 2 Te at 2.79 Å, where Cu had 2 Se at 2.40 Å and 2 Te at 2.56 Å.", "n-type limit: 0.26 eV, counted from the conduction-band bottom into the gap. With the Fermi level there, the Cu vacancy (−) and Cu on Cd (−) cost nothing. This gap is too narrow, beside the method's error, to tell whether n-type doping is hindered. This is with chemical potentials, counted from the elements at 0 K, of −0.13 eV for Cu, −0.95 eV for Cd, 0.00 eV for Ge, −0.14 eV for Te and −0.50 eV for Se, in equilibrium with solid CdSe from the Materials Project, solid GeTe from Alexandria, solid Cu₅Ge₂Se₇ (structure by analogy) and solid Cu₃GeTe₄ (structure by analogy). The limit depends on how stable solid GeTe, solid Cu₅Ge₂Se₇ and solid Cu₃GeTe₄ really are, for which only a predicted structure was used.", "In that growth, with the Fermi level at the conduction-band bottom, the formation energies, in the order in which the acceptors would pin it, are −0.26 eV for the Cu vacancy (−), −0.26 eV for Cu on Cd (−), 0.06 eV for the Cd vacancy (2−), 0.61 eV for Cd on Ge (2−), 1.16 eV for Cu on Ge (3−), 1.21 eV for Cu on Ge (2−, spin 1/2), 2.57 eV for the Ge vacancy (4−), 1.46 eV for Ge on Te (2−), 2.34 eV for Cu on Te (3−), 2.46 eV for the Ge vacancy (3−, spin 1/2), 1.73 eV for Ge on Se (2−), 3.71 eV for Cd on Te (4−), 2.91 eV for Cu on Se (3−), 2.08 eV for the Se vacancy (2−), 4.29 eV for Cd on Se (4−), 2.51 eV for the Te vacancy (2−), 2.59 eV for Cd on Te (2−), 1.49 eV for Ge on Se (−, spin 1/2), 3.03 eV for Cd on Se (2−), 3.07 eV for interstitial Te (2−), 3.16 eV for interstitial Se (2−), 1.78 eV for Ge on Te (−, spin 1/2), 2.26 eV for Cu on Se (−), 2.29 eV for the Se vacancy (−, spin 1/2), 2.33 eV for Cu on Te (−) and 2.93 eV for interstitial Te (−, spin 1/2). Where a defect costs more at a greater charge, by these energies it never takes that charge with the Fermi level in the gap. Around the Cu vacancy (−), its 2 nearest Se (at first 2.40 Å away) move about 0.1 Å inwards, and its 2 nearest Te (at first 2.56 Å away) move about 0.2 Å inwards.", "The Se vacancy (2+), the Se vacancy (+), the Te vacancy (2+), the Te vacancy (+), interstitial Ge (4+), interstitial Ge (3+), Se on Cu (3+), Se on Cu (2+), Se on Cd (4+), Se on Cd (+), Se on Cd (3+), Se on Ge (2+), Te on Cu (3+), Te on Cu (2+), Te on Cd (4+), Te on Cd (3+), Cu on Se (3+), Cu on Se (2+), Cu on Te (3+), Cu on Te (2+), Cd on Se (4+), Cd on Se (3+), Cd on Te (4+), Cd on Te (3+), Cu on Se (2−) and Cu on Te (2−) are left out, since each doesn't hold that charge here, and takes electrons from the valence band or from distant atoms. The Te vacancy (−), interstitial Se (−) and Cd on Se (3−) are left out, since each doesn't hold that charge here, and gives electrons to the conduction band or to distant atoms. Whether a defect holds a charge was tested only in PBEsol or r²SCAN, so a state that is left out might be held with the Fermi level between r²SCAN's band edge and HSE06's. The p-type limit lies beyond r²SCAN's own band edge, so such a state could pin the Fermi level sooner. A hole or an electron in a wide orbital that is made of a band's own states is taken to move with that band's edge from r²SCAN to HSE06. The formation energies above include that change, which is 0.15 eV for interstitial Cd (+, spin 1/2), 0.90 eV for Se on Cd (2+), 0.45 eV for Se on Ge (+, spin 1/2), 0.90 eV for Te on Cd (2+), 0.45 eV for Te on Cd (+, spin 1/2), 0.90 eV for Te on Ge (2+), 0.45 eV for Te on Ge (+, spin 1/2), 0.90 eV for Cu on Te (+), 0.90 eV for Cd on Se (2+), 0.45 eV for Cd on Se (+, spin 1/2), 0.90 eV for Cd on Te (2+), 0.45 eV for Cd on Te (+, spin 1/2), 0.45 eV for the Se vacancy (−, spin 1/2), 0.45 eV for the Ge vacancy (3−, spin 1/2), 0.45 eV for Cu on Ge (2−, spin 1/2) and 0.45 eV for Ge on Te (−, spin 1/2)."]}, "run_times": {"this_property": ["Our DFT code, r²SCAN single point, 2 runs (8 atoms): 12 s (48 k-points) and 20 s (200 k-points) on 4 vCPUs (AMD EPYC).", "Our DFT code, r²SCAN single point with band energies (8 atoms, 135 k-points, bands at 179 k-points): 12 s on 16 vCPUs (Intel Xeon).", "Our DFT code, r²SCAN single point with band energies (8 atoms, 135 k-points, bands at 5 k-points): 14 s on 4 vCPUs (AMD EPYC).", "Our DFT code, HSE06 single point with band energies, 2 runs (8 atoms, 75 k-points): 2.1 min (bands at 1 k-point) and 2.5 min (bands at 5 k-points) on 16 vCPUs (AMD EPYC).", "Our DFT code, HSE06 single point (8 atoms, 75 k-points): 99 s on 16 vCPUs (AMD EPYC).", "Our DFT code, r²SCAN single point with band energies (8 atoms, 5×5×5 k-mesh, bands at 4 k-points): 20 s on 4 vCPUs (AMD EPYC).", "Our DFT code, r²SCAN DFPT permittivity and Born charges with their ground state (8 atoms, 42 k-points): 3.2 min on 16 vCPUs (AMD EPYC).", "Our DFT code, r²SCAN DFPT Γ-point phonons with their ground state (8 atoms, 42 k-points): 15 min on 16 vCPUs (AMD EPYC).", "pydefect, finite-size charge corrections, 153 runs: 2 to 4 s each on 4 vCPUs, summing to 5.3 min.", "Its runs, timed or not, include those on the perfect crystal, and any on an element, but not those behind its hull of competing phases."]}}